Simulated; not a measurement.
{"formula": "Na2ZnSn3", "space_group": "Cm", "property": "optical response and colour of a metal", "method": {"name": "r²SCAN", "program": "dft", "known_error": "In our tests on 21 metals, its reflectance near 633 nm missed the measured one by 4 percentage points in the median, but by 19 to 28 in copper, TiN and AuAl₂, and in an earlier test by 38 in VN."}, "notes": ["The spectrum is that of independent particles, without local fields or spin–orbit coupling. The free electrons' damping isn't calculated, but taken as 0.1 eV. The transitions between bands are smeared by 0.1 eV, and their lifetimes, which would smooth peaks and dips, are left out.", "A reflectance is a flat surface's at normal incidence, and the colour is that of its mirror reflection in daylight. They and ε are means over polarisations. The film is free-standing and has that mean ε, and the sunlight is AM1.5G. The sphere is far smaller than the wavelength, and a value for a range is a mean over photon energy.", "The lowest plasmon is taken as the first energy at which ε₁ rises through zero with an ε₂ under 2, or under 5 if that zero is sharp. The strongest peak of energy loss can lie far higher. Over 8 eV ε₁ often grazes zero, so the plasmon can be many eV wide, and another zero could have counted. Its energy hasn't been tested against measurement."], "structure": {"cell": {"a": 11.189, "b": 4.899, "c": 7.917, "beta": 133.73}, "sites": [["Na", "2a", 0, 0, 0], ["Na", "2a", 0.1261, 0, 0.6371], ["Zn", "2a", 0.3884, 0, 0.2251], ["Sn", "2a", 0.4052, 0, 0.5879], ["Sn", "2a", 0.6998, 0, 0.4047], ["Sn", "2a", 0.7329, 0, 0.0604]], "relaxed_in": "r²SCAN", "starting_structure": "a calculated one from the Alexandria database"}, "values": {"unscreened_plasma_energy_of_free_electrons_eV": 2.48, "least_unscreened_plasma_energy_over_polarisations_eV": 1.85, "polarisation_of_plasmon_and_onset": "in the direction in which the crystal conducts best", "lowest_plasmon_eV": 11.89, "interband_onset_eV": null, "reflectance_percent": {"450 nm": 61, "550 nm": 54, "633 nm": 52, "650 nm": 52}, "permittivity_at_633_nm": {"ε1": 9.1, "ε2": 24}, "interband_ε2": {"0.5 eV": 25, "0.75 eV": 18, "1 eV": 21, "1.25 eV": 22, "1.5 eV": 24, "2 eV": 24, "3 eV": 17, "5 eV": 4.4}, "colour_CIELAB": {"L*": 79, "a*": 1, "b*": -6, "C*": 6}, "sunlight_absorbed_by_an_opaque_piece_percent": 46, "daylight_through_a_10_nm_film_percent": 17, "width_of_hyperbolic_range_eV": 0.0, "absorption_of_a_small_sphere_in_water_um2_per_um3": {"400 to 700 nm": 10, "700 to 1350 nm": 3.9}, "mean_interband_ε2_from_800_to_2500_nm": 22}, "ground_state": {"method": "r²SCAN", "program": "dft", "energy_above_hull_meV_per_atom": 25, "magnetic_order": "none"}, "notes_on_the_results": {"notes": ["The free electrons' plasma energy is 2.48 eV (3.0 along b, 2.4 at 17° from a and 1.9 at 61° from c). The plasmon is given for light polarised in the direction in which the crystal conducts best. That polarisation's ε₁ first rises through zero at 0.41 eV, but with an ε₂ of 47 that is too damped to count as a plasmon. The lowest zero that is sharp, or has little loss, is the plasmon at 11.89 eV.", "Up to 8 eV, the mean ε₂ of the transitions between bands has local peaks of 27 at 0.6 eV and 27 at 2.4 eV. For light polarised in the direction in which the crystal conducts best, the ε₂ of the transitions between bands is already over 1 at 0.3 eV, the lowest energy that is looked at, so no onset is given. A clear window, in which it stays under 1 just above the plasmon, is looked for only where the plasmon lies under 5 eV.", "At 633 nm, depending on the polarisation, the reflectance runs from 47 to 56%, a contrast of 9 points.", "The absorption of a small sphere of it in water has no strong, clear peak between 0.5 and 5 eV, but rises to 104 μm² per μm³ by 5 eV. The sphere's plasmon needs ε₁ near −3.5 and a small ε₂.", "From 2.36 eV to 2.71 eV, ε₁ is negative for one polarisation and positive for another, and that is the widest of several such stretches. But to count as hyperbolic it has to be larger in size than ε₂ in both, and no such range is 0.05 eV wide. Within that stretch it comes nearest at 2.55 eV, where ε is −8.7 + 27i along b and 7.6 + 24i at 19° from c."]}, "run_times": {"this_property": ["r²SCAN single point with independent-particle optics (6 atoms, 384 k-points, 96-point k-mesh for the optics, 81 bands, k·p interpolation between the k-points): 64 s on 4 vCPUs (Intel Xeon)."]}}